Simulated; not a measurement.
{"step": "H2O2* → 2 OH*", "covered_by": "PhMe*, 2 in the cell, or 1.1 a nm²", "abbreviations": {"PhMe": "toluene, C7H8"}, "face": "Mo(110)", "about": "Part of a network of reactions for the thermal atomic layer deposition of Mo on itself. The slab was cut from the crystal at rev-vdW-DF2's lattice (a = 3.149 Å), and is 6.7 Å thick, with its lowest 50% of atoms held. In rev-vdW-DF2's tests of this slab with Cl, CO and an adatom, a finer k-mesh than the energies' moved an energy of adsorption by up to 0.03 eV (1.5%), a wider cell (where the site was the same) by 0.02 eV (0.8%), and more held layers by 0.02 eV (0.9%), where the percentages are of those energies' mean size. ", "method": "Plane-wave PAW DFT in our DFT code. rev-vdW-DF2 made the structures and vibrations, from starts that learned potentials proposed, and r²SCAN+rVV10, optB88-vdW and RPBE are single points on those structures. optB88-vdW is close kin to rev-vdW-DF2, so their agreement shows little. RPBE has no dispersion, so it binds large fragments too weakly, to the slab and to each other. A star marks what is adsorbed. Energies are electronic, with no zero-point energy unless they say so. PET-MAD ran with D3 dispersion. The slab is Mo100, with its lowest 50 atoms held, in a cell of 1.75 nm² by 25 Å, with a dipole correction. Its k-mesh is 2×2 shifted for structures and 3×3 for energies, which are extrapolated from a Gaussian smearing of 0.2 eV. Each energy had a search for lower electronic states. rev-vdW-DF2's also tested for a magnet, and the other methods have spin only where it found one. In a bond or a structure the slab's atoms are marked (s) and the layer's (l), and z is from the slab's highest atom under the layer alone. Atoms count as bonded within 1.22 times the sum of their covalent radii plus 0.1 Å, and hollows of different stacking aren't told apart. Wavenumbers are with the slab held still, so by the reduced mass the stretch of a bond to one of its atoms is too low, by up to about half where that atom is much the lighter. The layer is held still too, so the stretch of a heavy atom's bond to one of its light atoms can be several times too low. The layer's copies are spectators, and whatever the equation names is added to them. Every structure has that same count, which stay whole on the slab but are arranged anew, and its energy is taken against the layer alone, as its own search arranged it, which needn't be the lowest way. What is added can squeeze the spectators into the rest of a small cell, which can cost more than on a wide face at this coverage. Only a metal atom that is added, bare or in a complex, may bond to spectators, and not if one of its ligands is their like. Any other bond to one counts as another species, and so as another step. Whether such a layer would form, or last at a process's temperature, isn't tested here. Each reactant and product is at its lowest found, in a cell of its own with the whole layer.", "the_layer_alone_in_rev-vdW-DF2": {"copies_by_their_bonds": {"C to 1 Mo (×3); C to 2 Mo (×2); C to 3 Mo": 2}}, "search": "The learned potential PET-MAD began 18 scans and 40 guesses with the bonds half made, tried tops in 112 further arrangements of the spectators, and refined the lowest. DFT tried 2 of its lowest paths, and a lower one may exist. Moves between sites, of the spectators too, are taken to be faster than the step.", "known_errors": ["Against 15 barriers of small molecules on Ru, Rh, Ir and NiAl, derived from measurements (three are those of functionals that match molecular beams, one of them RPBE), the mean absolute error was 0.41 eV (46% of the mean size) in rev-vdW-DF2, 0.50 (55%) in r²SCAN+rVV10, 0.35 (39%) in optB88-vdW and 0.16 (18%) in RPBE. On average rev-vdW-DF2 put the 7 from the gas 0.56 eV (77%) too low, the 5 splittings on the surface 0.29 eV (31%) too low and the 3 recombinations 0.28 eV (22%) too high. In rev-vdW-DF2, 29 differences between them of over 0.2 eV (0.87 on average) were 58% off, and 86% had the right sign. So rev-vdW-DF2 missed our pass mark (0.2 eV and 25%, with differences under 50% off and 85% right in sign). RPBE met it. Trends between faces are barely tested. No measured case had a halogen, a precursor or a large ligand, or was on Mo or a silicide.", "That check is of clean faces. Among spectators only two values were checked, water's binding among O on Ru and CO's barrier to burning among O on Rh (with 0.44 of a layer, against the measured 0.5), and the mean absolute error was 0.18 eV (20% of the mean size) in rev-vdW-DF2, 0.33 (37%) in r²SCAN+rVV10, 0.18 (21%) in optB88-vdW and 0.27 (30%) in RPBE. These are too few for a pass.", "A lower arrangement may exist. A fragment that is no step's reactant has seldom had such a start.", "Of 161 random states and tops on covered faces, a search twice as long from another seed found one lower by over 0.1 eV for 29 (18%), by 1.12 eV at most, and only a higher one for 25. It found one for 1 of the 2 that had none.", "In 14 random cases with no spin in the narrower cells, VASP's r²SCAN+rVV10 gave the saddles' heights over their two ends within 0.008 eV of this program's on average (1.0% of their mean size), and 0.04 eV at worst."], "outcome": "On the lowest proposed path DFT found no saddle, and its start relaxed straight to the products. The top is no stationary point: DFT relaxed it with its reacting coordinates held where PET-MAD's path was highest, and with springs on any other bond within the adsorbate that was about to part.", "top_above_the_free_molecule_eV": {"covered": {"r²SCAN+rVV10": -1.02, "optB88-vdW": -1.04, "RPBE": -0.41, "signs": "agree"}}, "top_above_the_products_eV": {"covered": {"r²SCAN+rVV10": 5.61, "optB88-vdW": 5.17, "RPBE": 4.72}}, "rates": {"about": "By transition-state theory, at kT/h over the highest in free energy of the top and the two sides, with no tunnelling, diffusion or count of equivalent paths. Where two fragments meet, a constant is per site, and is to be multiplied by both coverages. The adsorbate's atoms vibrate harmonically on a rigid slab, with imaginary modes and those under 50 cm⁻¹ raised to that, which understates the entropy of what is loosely bound. They leave out the layer's own vibrations and the entropy of its arrangements. The reactants apart have no energy here, so no rise to them is counted.", "°C": [200, 300, 400], "backward": {"rev-vdW-DF2_zero_point_change_to_the_top_eV": -0.05, "rev-vdW-DF2_prefactor_over_the_top_at_300_°C_per_s": "2.3e+14", "log10_rate_constant_per_s": {"rev-vdW-DF2": [-40.2, -30.6, -23.9], "r²SCAN+rVV10": [-44.9, -34.5, -27.2], "optB88-vdW": [-40.2, -30.6, -23.9], "RPBE": [-35.5, -26.8, -20.6], "range": [9.4, 7.7, 6.6], "range_without_RPBE": [4.7, 3.9, 3.3]}}}, "in_rev-vdW-DF2": {"apart": {"OH*": "O to 3 Mo"}, "along_the_path": {"top": {"eV_against_the_top_on_the_structures_mesh": 0.0, "parting_O1–O3_Å": 1.58, "bonded": "O to 1 Mo"}, "after": {"eV_against_the_top_on_the_structures_mesh": -4.82, "parting_O1–O3_Å": 2.98, "bonded": "O to 2 Mo (×2)"}}, "at_the_top": {"bonds_to_the_slab_Å": {"O1–Mo(s)": [2.2]}, "own_bonds_Å": {"O1–O3": 1.58}, "bader_charge_e": -0.33, "bader_charges_e": {"O1": -0.73, "H2": 0.55, "O3": -0.63, "H4": 0.49}, "work_function_eV": {"the_layer_alone": 3.99, "with_it": 4.12}, "wavenumbers_cm-1": "361i 50i 58 121 158 339 375 551 973 1210 3244 3391", "to_the_nearest_spectators_Å": ["O1–H(l) 2.32", "H4–H(l) 3.47"], "structure_Å": "O1 0.00 0.00 2.09; H2 0.61 -0.77 2.21; O3 -1.23 -0.42 3.00; H4 -1.74 -0.91 2.29; Mo(s) -0.45 0.12 -0.05; H(l) -1.21 1.91 2.61; H(l) -5.04 0.10 2.59"}}, "notes": ["H2O2* has no energy on this layer, as no state was found in which both stay whole, with no bond between them that would count as another species.", "On the clean face's lowest proposed path DFT found no saddle, as it only falls towards the products, so there is no top to compare.", "Some of the clean face's values are from a cell of another width."], "run_times": ["a search for a fragment's layers with the learned potential PET-MAD (175 atoms): 1,630 s on 16 vCPUs (AMD EPYC).", "anneals by molecular dynamics, and relaxations with a learned potential, and not DFT (130 atoms): 56 s on one shared H100.", "relaxations with a learned potential, and not DFT (130 atoms): 2 s on one shared H100.", "rev-vdW-DF2 relaxation of a slab in our DFT code, 4 runs (130 atoms): 280 to 447 s each on 16 vCPUs (AMD EPYC).", "rev-vdW-DF2 single point on a slab in our DFT code, with a search for lower electronic states, 3 runs (130 to 134 atoms): 67 to 1,004 s each on 16 vCPUs (AMD EPYC, Intel Xeon).", "a search for a fragment's poses with the learned potential PET-MAD (104 atoms): 360 s on 16 vCPUs (AMD EPYC).", "a search for a step's saddles with the learned potential PET-MAD, 2 runs (104 to 134 atoms): 1,289 to 3,136 s each on 16 vCPUs (AMD EPYC).", "a search for a fragment's poses among spectators with the learned potential PET-MAD (134 atoms): 1,100 s on 16 vCPUs (Intel Xeon).", "rev-vdW-DF2 search for a saddle and its ends in our DFT code, with the learned potential PET-MAD choosing the steps (134 atoms): 6,051 s on 16 vCPUs (Intel Xeon).", "r²SCAN+rVV10 single point on a slab in our DFT code, with a search for lower electronic states, 2 runs (130 to 134 atoms): 367 to 536 s each on 16 vCPUs (AMD EPYC).", "optB88-vdW single point on a slab in our DFT code, with a search for lower electronic states, 2 runs (130 to 134 atoms): 108 to 128 s each on 16 vCPUs (AMD EPYC).", "RPBE single point on a slab in our DFT code, with a search for lower electronic states, 2 runs (130 to 134 atoms): 91 to 120 s each on 16 vCPUs (AMD EPYC, Intel Xeon).", "rev-vdW-DF2 force constants of an adsorbate by finite differences in our DFT code (134 atoms): 2,324 s on 16 vCPUs (Intel Xeon)."]}